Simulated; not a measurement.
{"series": "NH₃ splitting across Al–O in amorphous films", "what_changes": "the film", "about": "These values are gathered from the members' own records, and the series may have further members that aren't given here. A pair of members is compared in the methods that have both. The methods disagree on it if two put it in opposite orders, each by more than any stated margin, and it's otherwise too close to tell if one is within that margin. Signs are counted likewise. A percentage is null where the mean size is within the margin. Agreement between methods doesn't show that they're right.", "quantities": [{"quantity": "the lowest top over the free gas, in eV", "methods_and_checks": ["Plane-wave PAW DFT in VASP 6.6.1, at Γ, in periodic amorphous cells with no surface, which a learned potential quenched or annealed and DFT relaxed. The learned potential PET-MAD searched the bonds, and r²SCAN+rVV10 repeated a few. The other methods are single points at its structures. A molecule H–Y splits across a bond M–X, to give M–Y and X–H. It reacts, with no second one to help it, and energies have no zero-point term. A top is a path's highest saddle, and its barrier counts from the lowest minimum found before it, inside the film. A lowest value is among the few bonds that DFT repeated, and a typical one is a mean over about three near the potential's median. Energies over the free gas include the strain of making room in a cell of fixed volume, which a surface would spare, and which can outweigh the bonds' own energies in a dense film or for a large molecule. At a metal, Y usually ends among several cations, of which M is only one and needn't be the nearest, so a film's different bonds can give much the same products. In a silicate X may have no second Si, so that the reaction there cuts no bridge between two Si. These reactions missed our thin check against measurements: the lowest energies of reaction were about 1.1 eV (530%) too low, the measured ones lay between our lowest and typical ones, and one of three orders was wrong. In small molecules all four functionals put such tops about 0.2 eV (15%) under CCSD(T)'s, so their agreement doesn't bound the error. A typical value is also unsure by about 0.2 eV (11 to 27%), from the choice of bonds. In films with a metal, a harder search moved values by up to 0.4 eV (about half their size), and a large molecule's typical ones by far more."], "members": [{"member": "amorphous Al₂O₃", "note": "Of the 6 bonds studied, the molecule splits at another bond first at 1. With the gas taken from the path's start, the film relaxes to a form 0.32 eV over its first, so energies over the bare film may be too high by as much, and the barrier off by as much.", "r²SCAN+rVV10": 0.34, "r²SCAN": 0.68, "rev-vdW-DF2": 0.46, "PBE0-D3(BJ)": 0.27}, {"member": "amorphous Al₂SiO₅", "note": "M and X stay bonded.", "r²SCAN+rVV10": -0.39, "r²SCAN": -0.12, "rev-vdW-DF2": -0.28, "PBE0-D3(BJ)": -0.44}, {"member": "amorphous Al₃O₃N", "note": "M and X stay bonded. The path's own end is only 0.00 eV under its top, so the way on to the products' lowest form may pass higher.", "r²SCAN+rVV10": 0.99, "r²SCAN": 1.28, "rev-vdW-DF2": 1.3, "PBE0-D3(BJ)": 0.79}, {"member": "amorphous HfAl₂O₅", "note": "With the gas taken from the path's start, the film relaxes to a form 0.36 eV over its first, so energies over the bare film may be too high by as much, and the barrier off by as much.", "r²SCAN+rVV10": 0.57, "r²SCAN": 0.89, "rev-vdW-DF2": 0.89, "PBE0-D3(BJ)": 0.53}, {"member": "amorphous LaAlO₃", "r²SCAN+rVV10": -0.03, "r²SCAN": 0.26, "rev-vdW-DF2": 0.19, "PBE0-D3(BJ)": -0.17}, {"member": "amorphous Zr₂Al₂O₇", "note": "M and X stay bonded.", "r²SCAN+rVV10": 0.98, "r²SCAN": 1.32, "rev-vdW-DF2": 1.17, "PBE0-D3(BJ)": 0.86}], "agreement": {"margin": 0.1, "all methods": {"on_each_member's_sign": {"agree": 5, "disagree": 1}, "on_each_pair's_order": {"agree": 14, "disagree": 0, "too_close_to_tell": 1}}, "r²SCAN against r²SCAN+rVV10": {"on_each_member's_sign": {"agree": 5, "disagree": 0, "too_close_to_tell": 1}, "on_each_pair's_order": {"agree": 14, "disagree": 0, "too_close_to_tell": 1}, "mean_difference": 0.308, "mean_absolute_difference_as_percent_of_the_mean_size": 56.1, "mean_absolute_difference_in_changes_between_members_as_percent_of_their_mean_size": 5.2}, "rev-vdW-DF2 against r²SCAN+rVV10": {"on_each_member's_sign": {"agree": 5, "disagree": 0, "too_close_to_tell": 1}, "on_each_pair's_order": {"agree": 14, "disagree": 0, "too_close_to_tell": 1}, "mean_difference": 0.212, "mean_absolute_difference_as_percent_of_the_mean_size": 38.5, "mean_absolute_difference_in_changes_between_members_as_percent_of_their_mean_size": 16.2}, "PBE0-D3(BJ) against r²SCAN+rVV10": {"on_each_member's_sign": {"agree": 5, "disagree": 0, "too_close_to_tell": 1}, "on_each_pair's_order": {"agree": 14, "disagree": 0, "too_close_to_tell": 1}, "mean_difference": -0.103, "mean_absolute_difference_as_percent_of_the_mean_size": 18.8, "mean_absolute_difference_in_changes_between_members_as_percent_of_their_mean_size": 11.0}}}, {"quantity": "the barrier at the bond with the lowest top, in eV", "methods_and_checks": ["Plane-wave PAW DFT in VASP 6.6.1, at Γ, in periodic amorphous cells with no surface, which a learned potential quenched or annealed and DFT relaxed. The learned potential PET-MAD searched the bonds, and r²SCAN+rVV10 repeated a few. The other methods are single points at its structures. A molecule H–Y splits across a bond M–X, to give M–Y and X–H. It reacts, with no second one to help it, and energies have no zero-point term. A top is a path's highest saddle, and its barrier counts from the lowest minimum found before it, inside the film. A lowest value is among the few bonds that DFT repeated, and a typical one is a mean over about three near the potential's median. Energies over the free gas include the strain of making room in a cell of fixed volume, which a surface would spare, and which can outweigh the bonds' own energies in a dense film or for a large molecule. At a metal, Y usually ends among several cations, of which M is only one and needn't be the nearest, so a film's different bonds can give much the same products. In a silicate X may have no second Si, so that the reaction there cuts no bridge between two Si. These reactions missed our thin check against measurements: the lowest energies of reaction were about 1.1 eV (530%) too low, the measured ones lay between our lowest and typical ones, and one of three orders was wrong. In small molecules all four functionals put such tops about 0.2 eV (15%) under CCSD(T)'s, so their agreement doesn't bound the error. A typical value is also unsure by about 0.2 eV (11 to 27%), from the choice of bonds. In films with a metal, a harder search moved values by up to 0.4 eV (about half their size), and a large molecule's typical ones by far more."], "members": [{"member": "amorphous Al₂O₃", "note": "Of the 6 bonds studied, the molecule splits at another bond first at 1. With the gas taken from the path's start, the film relaxes to a form 0.32 eV over its first, so energies over the bare film may be too high by as much, and the barrier off by as much.", "r²SCAN+rVV10": 0.8, "r²SCAN": 0.82, "rev-vdW-DF2": 0.75, "PBE0-D3(BJ)": 0.82}, {"member": "amorphous Al₂SiO₅", "note": "M and X stay bonded.", "r²SCAN+rVV10": 1.41, "r²SCAN": 1.41, "rev-vdW-DF2": 1.4, "PBE0-D3(BJ)": 1.36}, {"member": "amorphous Al₃O₃N", "note": "M and X stay bonded. The path's own end is only 0.00 eV under its top, so the way on to the products' lowest form may pass higher.", "r²SCAN+rVV10": 0.59, "r²SCAN": 0.58, "rev-vdW-DF2": 0.63, "PBE0-D3(BJ)": 0.55}, {"member": "amorphous HfAl₂O₅", "note": "With the gas taken from the path's start, the film relaxes to a form 0.36 eV over its first, so energies over the bare film may be too high by as much, and the barrier off by as much.", "r²SCAN+rVV10": 0.32, "r²SCAN": 0.32, "rev-vdW-DF2": 0.32, "PBE0-D3(BJ)": 0.35}, {"member": "amorphous LaAlO₃", "r²SCAN+rVV10": 0.88, "r²SCAN": 0.87, "rev-vdW-DF2": 0.92, "PBE0-D3(BJ)": 0.83}, {"member": "amorphous Zr₂Al₂O₇", "note": "M and X stay bonded.", "r²SCAN+rVV10": 1.31, "r²SCAN": 1.3, "rev-vdW-DF2": 1.28, "PBE0-D3(BJ)": 1.29}], "agreement": {"margin": 0.1, "all methods": {"on_each_member's_sign": {"agree": 6, "disagree": 0}, "on_each_pair's_order": {"agree": 13, "disagree": 0, "too_close_to_tell": 2}}, "r²SCAN against r²SCAN+rVV10": {"on_each_member's_sign": {"agree": 6, "disagree": 0}, "on_each_pair's_order": {"agree": 13, "disagree": 0, "too_close_to_tell": 2}, "mean_difference": -0.00167, "mean_absolute_difference_as_percent_of_the_mean_size": 0.9, "mean_absolute_difference_in_changes_between_members_as_percent_of_their_mean_size": 2.5}, "rev-vdW-DF2 against r²SCAN+rVV10": {"on_each_member's_sign": {"agree": 6, "disagree": 0}, "on_each_pair's_order": {"agree": 13, "disagree": 0, "too_close_to_tell": 2}, "mean_difference": -0.00167, "mean_absolute_difference_as_percent_of_the_mean_size": 3.2, "mean_absolute_difference_in_changes_between_members_as_percent_of_their_mean_size": 8.7}, "PBE0-D3(BJ) against r²SCAN+rVV10": {"on_each_member's_sign": {"agree": 6, "disagree": 0}, "on_each_pair's_order": {"agree": 13, "disagree": 0, "too_close_to_tell": 2}, "mean_difference": -0.0183, "mean_absolute_difference_as_percent_of_the_mean_size": 4.0, "mean_absolute_difference_in_changes_between_members_as_percent_of_their_mean_size": 8.2}}}, {"quantity": "the lowest energy of reaction, in eV", "methods_and_checks": ["Plane-wave PAW DFT in VASP 6.6.1, at Γ, in periodic amorphous cells with no surface, which a learned potential quenched or annealed and DFT relaxed. The learned potential PET-MAD searched the bonds, and r²SCAN+rVV10 repeated a few. The other methods are single points at its structures. A molecule H–Y splits across a bond M–X, to give M–Y and X–H. It reacts, with no second one to help it, and energies have no zero-point term. A top is a path's highest saddle, and its barrier counts from the lowest minimum found before it, inside the film. A lowest value is among the few bonds that DFT repeated, and a typical one is a mean over about three near the potential's median. Energies over the free gas include the strain of making room in a cell of fixed volume, which a surface would spare, and which can outweigh the bonds' own energies in a dense film or for a large molecule. At a metal, Y usually ends among several cations, of which M is only one and needn't be the nearest, so a film's different bonds can give much the same products. In a silicate X may have no second Si, so that the reaction there cuts no bridge between two Si. These reactions missed our thin check against measurements: the lowest energies of reaction were about 1.1 eV (530%) too low, the measured ones lay between our lowest and typical ones, and one of three orders was wrong. In small molecules all four functionals put such tops about 0.2 eV (15%) under CCSD(T)'s, so their agreement doesn't bound the error. A typical value is also unsure by about 0.2 eV (11 to 27%), from the choice of bonds. In films with a metal, a harder search moved values by up to 0.4 eV (about half their size), and a large molecule's typical ones by far more."], "members": [{"member": "amorphous Al₂O₃", "note": "M and X stay bonded.", "r²SCAN+rVV10": -0.24, "r²SCAN": 0.03, "rev-vdW-DF2": 0.27, "PBE0-D3(BJ)": -0.45}, {"member": "amorphous Al₂SiO₅", "note": "M and X stay bonded.", "r²SCAN+rVV10": -1.21, "r²SCAN": -0.94, "rev-vdW-DF2": -1.05, "PBE0-D3(BJ)": -1.28}, {"member": "amorphous Al₃O₃N", "note": "M and X stay bonded.", "r²SCAN+rVV10": 0.06, "r²SCAN": 0.36, "rev-vdW-DF2": 0.4, "PBE0-D3(BJ)": -0.13}, {"member": "amorphous HfAl₂O₅", "note": "With the gas taken from the path's start, the film relaxes to a form 0.36 eV over its first, so energies over the bare film may be too high by as much, and the barrier off by as much.", "r²SCAN+rVV10": -0.12, "r²SCAN": 0.2, "rev-vdW-DF2": 0.19, "PBE0-D3(BJ)": -0.17}, {"member": "amorphous LaAlO₃", "r²SCAN+rVV10": -0.1, "r²SCAN": 0.2, "rev-vdW-DF2": 0.15, "PBE0-D3(BJ)": -0.27}, {"member": "amorphous Zr₂Al₂O₇", "note": "M and X stay bonded.", "r²SCAN+rVV10": 0.11, "r²SCAN": 0.44, "rev-vdW-DF2": 0.4, "PBE0-D3(BJ)": -0.14}], "agreement": {"margin": 0.1, "all methods": {"on_each_member's_sign": {"agree": 1, "disagree": 5}, "on_each_pair's_order": {"agree": 9, "disagree": 1, "too_close_to_tell": 5}}, "r²SCAN against r²SCAN+rVV10": {"on_each_member's_sign": {"agree": 2, "disagree": 1, "too_close_to_tell": 3}, "on_each_pair's_order": {"agree": 13, "disagree": 0, "too_close_to_tell": 2}, "mean_difference": 0.298, "mean_absolute_difference_as_percent_of_the_mean_size": 97.3, "mean_absolute_difference_in_changes_between_members_as_percent_of_their_mean_size": 6.0}, "rev-vdW-DF2 against r²SCAN+rVV10": {"on_each_member's_sign": {"agree": 2, "disagree": 2, "too_close_to_tell": 2}, "on_each_pair's_order": {"agree": 11, "disagree": 1, "too_close_to_tell": 3}, "mean_difference": 0.31, "mean_absolute_difference_as_percent_of_the_mean_size": 101.1, "mean_absolute_difference_in_changes_between_members_as_percent_of_their_mean_size": 27.1}, "PBE0-D3(BJ) against r²SCAN+rVV10": {"on_each_member's_sign": {"agree": 3, "disagree": 1, "too_close_to_tell": 2}, "on_each_pair's_order": {"agree": 11, "disagree": 0, "too_close_to_tell": 4}, "mean_difference": -0.157, "mean_absolute_difference_as_percent_of_the_mean_size": 51.1, "mean_absolute_difference_in_changes_between_members_as_percent_of_their_mean_size": 19.1}}}, {"quantity": "a typical top over the free gas, in eV", "methods_and_checks": ["Plane-wave PAW DFT in VASP 6.6.1, at Γ, in periodic amorphous cells with no surface, which a learned potential quenched or annealed and DFT relaxed. The learned potential PET-MAD searched the bonds, and r²SCAN+rVV10 repeated a few. The other methods are single points at its structures. A molecule H–Y splits across a bond M–X, to give M–Y and X–H. It reacts, with no second one to help it, and energies have no zero-point term. A top is a path's highest saddle, and its barrier counts from the lowest minimum found before it, inside the film. A lowest value is among the few bonds that DFT repeated, and a typical one is a mean over about three near the potential's median. Energies over the free gas include the strain of making room in a cell of fixed volume, which a surface would spare, and which can outweigh the bonds' own energies in a dense film or for a large molecule. At a metal, Y usually ends among several cations, of which M is only one and needn't be the nearest, so a film's different bonds can give much the same products. In a silicate X may have no second Si, so that the reaction there cuts no bridge between two Si. These reactions missed our thin check against measurements: the lowest energies of reaction were about 1.1 eV (530%) too low, the measured ones lay between our lowest and typical ones, and one of three orders was wrong. In small molecules all four functionals put such tops about 0.2 eV (15%) under CCSD(T)'s, so their agreement doesn't bound the error. A typical value is also unsure by about 0.2 eV (11 to 27%), from the choice of bonds. In films with a metal, a harder search moved values by up to 0.4 eV (about half their size), and a large molecule's typical ones by far more."], "members": [{"member": "amorphous Al₂O₃", "note": "It's over 3 bonds. M and X stay bonded at 3 of them. A doubt at one of them: The path's own end is only 0.03 eV under its top, so the way on to the products' lowest form may pass higher.", "r²SCAN+rVV10": 2.41, "r²SCAN": 2.72, "rev-vdW-DF2": 2.67, "PBE0-D3(BJ)": 2.26}, {"member": "amorphous Al₂SiO₅", "note": "It's over 2 bonds. M and X stay bonded at 1 of them.", "r²SCAN+rVV10": 2.78, "r²SCAN": 3.09, "rev-vdW-DF2": 2.8, "PBE0-D3(BJ)": 2.76}, {"member": "amorphous Al₃O₃N", "note": "It's over 3 bonds. M and X stay bonded at 1 of them. A doubt at one of them: With the gas taken from the path's start, the film relaxes to a form 2.83 eV over its first, so energies over the bare film may be too high by as much, and the barrier off by as much. A doubt at one of them: The path's stretches weren't all joined by saddles' own descents, so it may have a further hump.", "r²SCAN+rVV10": 3.19, "r²SCAN": 3.49, "rev-vdW-DF2": 3.39, "PBE0-D3(BJ)": 2.96}, {"member": "amorphous HfAl₂O₅", "note": "It's over 3 bonds. M and X stay bonded at 2 of them. A doubt at one of them: The path's own end is only 0.15 eV under its top, so the way on to the products' lowest form may pass higher.", "r²SCAN+rVV10": 2.68, "r²SCAN": 3.0, "rev-vdW-DF2": 2.96, "PBE0-D3(BJ)": 2.54}, {"member": "amorphous LaAlO₃", "note": "It's over 3 bonds. M and X stay bonded at 3 of them. A doubt at one of them: With the gas taken from the path's start, the film relaxes to a form 0.37 eV over its first, so energies over the bare film may be too high by as much, and the barrier off by as much.", "r²SCAN+rVV10": 2.08, "r²SCAN": 2.39, "rev-vdW-DF2": 2.2, "PBE0-D3(BJ)": 1.97}, {"member": "amorphous Zr₂Al₂O₇", "note": "It's over 3 bonds. M and X stay bonded at 3 of them. A doubt at one of them: With the gas taken from the path's start, the film relaxes to a form 0.56 eV over its first, so energies over the bare film may be too high by as much, and the barrier off by as much.", "r²SCAN+rVV10": 2.52, "r²SCAN": 2.84, "rev-vdW-DF2": 2.79, "PBE0-D3(BJ)": 2.3}], "agreement": {"margin": 0.1, "all methods": {"on_each_member's_sign": {"agree": 6, "disagree": 0}, "on_each_pair's_order": {"agree": 12, "disagree": 1, "too_close_to_tell": 2}}, "r²SCAN against r²SCAN+rVV10": {"on_each_member's_sign": {"agree": 6, "disagree": 0}, "on_each_pair's_order": {"agree": 14, "disagree": 0, "too_close_to_tell": 1}, "mean_difference": 0.312, "mean_absolute_difference_as_percent_of_the_mean_size": 11.9, "mean_absolute_difference_in_changes_between_members_as_percent_of_their_mean_size": 1.9}, "rev-vdW-DF2 against r²SCAN+rVV10": {"on_each_member's_sign": {"agree": 6, "disagree": 0}, "on_each_pair's_order": {"agree": 13, "disagree": 0, "too_close_to_tell": 2}, "mean_difference": 0.192, "mean_absolute_difference_as_percent_of_the_mean_size": 7.3, "mean_absolute_difference_in_changes_between_members_as_percent_of_their_mean_size": 26.5}, "PBE0-D3(BJ) against r²SCAN+rVV10": {"on_each_member's_sign": {"agree": 6, "disagree": 0}, "on_each_pair's_order": {"agree": 13, "disagree": 0, "too_close_to_tell": 2}, "mean_difference": -0.145, "mean_absolute_difference_as_percent_of_the_mean_size": 5.6, "mean_absolute_difference_in_changes_between_members_as_percent_of_their_mean_size": 20.4}}}, {"quantity": "a typical energy of reaction, in eV", "methods_and_checks": ["Plane-wave PAW DFT in VASP 6.6.1, at Γ, in periodic amorphous cells with no surface, which a learned potential quenched or annealed and DFT relaxed. The learned potential PET-MAD searched the bonds, and r²SCAN+rVV10 repeated a few. The other methods are single points at its structures. A molecule H–Y splits across a bond M–X, to give M–Y and X–H. It reacts, with no second one to help it, and energies have no zero-point term. A top is a path's highest saddle, and its barrier counts from the lowest minimum found before it, inside the film. A lowest value is among the few bonds that DFT repeated, and a typical one is a mean over about three near the potential's median. Energies over the free gas include the strain of making room in a cell of fixed volume, which a surface would spare, and which can outweigh the bonds' own energies in a dense film or for a large molecule. At a metal, Y usually ends among several cations, of which M is only one and needn't be the nearest, so a film's different bonds can give much the same products. In a silicate X may have no second Si, so that the reaction there cuts no bridge between two Si. These reactions missed our thin check against measurements: the lowest energies of reaction were about 1.1 eV (530%) too low, the measured ones lay between our lowest and typical ones, and one of three orders was wrong. In small molecules all four functionals put such tops about 0.2 eV (15%) under CCSD(T)'s, so their agreement doesn't bound the error. A typical value is also unsure by about 0.2 eV (11 to 27%), from the choice of bonds. In films with a metal, a harder search moved values by up to 0.4 eV (about half their size), and a large molecule's typical ones by far more."], "members": [{"member": "amorphous Al₂O₃", "note": "It's over 3 bonds. M and X stay bonded at 3 of them.", "r²SCAN+rVV10": 1.98, "r²SCAN": 2.29, "rev-vdW-DF2": 2.28, "PBE0-D3(BJ)": 1.81}, {"member": "amorphous Al₂SiO₅", "note": "It's over 2 bonds. M and X stay bonded at 1 of them.", "r²SCAN": 2.2, "rev-vdW-DF2": 1.93, "PBE0-D3(BJ)": 1.84}, {"member": "amorphous Al₃O₃N", "note": "It's over 3 bonds. M and X stay bonded at 1 of them. A doubt at one of them: With the gas taken from the path's start, the film relaxes to a form 2.83 eV over its first, so energies over the bare film may be too high by as much, and the barrier off by as much.", "r²SCAN+rVV10": 2.31, "r²SCAN": 2.62, "rev-vdW-DF2": 2.49, "PBE0-D3(BJ)": 2.1}, {"member": "amorphous HfAl₂O₅", "note": "It's over 3 bonds. M and X stay bonded at 2 of them.", "r²SCAN+rVV10": 1.56, "r²SCAN": 1.88, "rev-vdW-DF2": 1.9, "PBE0-D3(BJ)": 1.39}, {"member": "amorphous LaAlO₃", "note": "It's over 3 bonds. M and X stay bonded at 3 of them. A doubt at one of them: With the gas taken from the path's start, the film relaxes to a form 0.37 eV over its first, so energies over the bare film may be too high by as much, and the barrier off by as much.", "r²SCAN+rVV10": 1.46, "r²SCAN": 1.77, "rev-vdW-DF2": 1.57, "PBE0-D3(BJ)": 1.35}, {"member": "amorphous Zr₂Al₂O₇", "note": "It's over 3 bonds. M and X stay bonded at 3 of them. A doubt at one of them: With the gas taken from the path's start, the film relaxes to a form 0.56 eV over its first, so energies over the bare film may be too high by as much, and the barrier off by as much.", "r²SCAN+rVV10": 1.48, "r²SCAN": 1.81, "rev-vdW-DF2": 1.76, "PBE0-D3(BJ)": 1.26}]}]}